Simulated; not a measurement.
{"formula": "Nb12InSn3", "space_group": "Pmmm", "property": "electric field gradients and quadrupole couplings", "method": {"name": "r²SCAN", "program": "dft", "known_error": "In our tests on 74 crystals, none a known magnet or with a U, 83 quadrupole couplings lay typically 10% from the measured ones, but small ones can be far off, and in four salts with nearly degenerate d orbitals Fe's Mössbauer splittings were mostly 1.6 to 3 times too large."}, "notes": ["The gradients are for atoms at rest. Vzz is the tensor's principal value of largest size. A coupling is the size of eQVzz/h, for the isotope's tabulated quadrupole moment Q (Stone, IAEA, INDC(NDS)-0833, 2021). A site's number counts its element's sites in the structure's order.", "Spin–orbit coupling is left out, which can move the gradients at and beside In and Sn. In our tests it moved some heavy elements' by next to nothing, and Bi's in Bi₂Se₃ by over half.", "The gradients are those of the magnetic state, whose order, uneven filling of the orbitals or slight distortion can give a site a gradient or an asymmetry that the structure's symmetry forbids. Where it makes a site's atoms differ, the largest is given. An NQR line leaves out the hyperfine field of that order, which would split it."], "caution": "Some of these results are doubtful; see the notes after them.", "structure": {"cell": {"a": 5.307, "b": 5.302, "c": 10.615}, "sites": [["Nb", "2i", 0.2488, 0, 0], ["Nb", "2j", 0.2485, 0, 0.5], ["Nb", "2r", 0, 0.5, 0.1247], ["Nb", "2r", 0, 0.5, 0.374], ["Nb", "4v", 0.5, 0.2489, 0.2506], ["In", "1f", 0.5, 0.5, 0], ["Sn", "1h", 0.5, 0.5, 0.5], ["Sn", "2q", 0, 0, 0.2502]], "relaxed_in": "r²SCAN", "starting_structure": "a calculated one from the Materials Project"}, "values": {"sites": {"Nb1": {"Vzz_1e21_V_per_m2": 6.73, "asymmetry": 0.16, "isotope": "93Nb", "quadrupole_coupling_size_MHz": 52.0, "highest_NQR_line_MHz": 8.66}, "Nb2": {"Vzz_1e21_V_per_m2": 5.63, "asymmetry": 0.07, "isotope": "93Nb", "quadrupole_coupling_size_MHz": 43.6, "highest_NQR_line_MHz": 7.26}, "Nb3": {"Vzz_1e21_V_per_m2": 7.33, "asymmetry": 0.06, "isotope": "93Nb", "quadrupole_coupling_size_MHz": 56.7, "highest_NQR_line_MHz": 9.45}, "Nb4": {"Vzz_1e21_V_per_m2": 4.97, "asymmetry": 0.07, "isotope": "93Nb", "quadrupole_coupling_size_MHz": 38.4, "highest_NQR_line_MHz": 6.4}, "Nb5": {"Vzz_1e21_V_per_m2": 6.37, "asymmetry": 0.01, "isotope": "93Nb", "quadrupole_coupling_size_MHz": 49.3, "highest_NQR_line_MHz": 8.22}, "In": {"Vzz_1e21_V_per_m2": 0.51, "asymmetry": 0.84, "Vzz_axis": "along c", "isotope": "115In", "quadrupole_coupling_size_MHz": 9.45, "highest_NQR_line_MHz": 1.48}, "Sn1": {"Vzz_1e21_V_per_m2": 0.36, "asymmetry": 0.74}, "Sn2": {"Vzz_1e21_V_per_m2": -0.09, "asymmetry": 0.55}}}, "ground_state": {"method": "r²SCAN", "program": "dft", "energy_above_hull_meV_per_atom": 11, "magnetic_order": "ferromagnetic", "kind_of_order_is_decided_in_this_method": false}, "notes_on_the_results": {"notes": ["By Löwdin's projections, In's p orbital along the axis of Vzz holds 0.85 electrons, and the two across it 0.86 each on average. These counts move charge from anions to cations, so they compare only between sites with like neighbours, and to about 0.03 electron. In our tests an imbalance of under 0.2 electron followed the gradient poorly.", "At Nb1, Nb2, Nb3, Nb4, Nb5, Sn1 and Sn2, a coarser mesh of k-points may change the gradient by up to a quarter, or by 0.04 × 10²¹ V/m² where it is small.", "Where the asymmetry is near 1, Vzz's sign and axis say little.", "The remaining notes are on the crystal's structure and ground state.", "The magnetic order is undecided, since the lowest states are too close to rank with confidence. DFT often gives a metal weak moments that the real one lacks, so this one's may not be real."]}, "run_times": {"this_property": ["r²SCAN single point with electric field gradients, 2 runs (16 atoms, spin-polarised): 52 s (294 k-points) and 72 s (648 k-points) on 16 vCPUs (AMD EPYC).", "r²SCAN single point (16 atoms, 294 k-points, spin-polarised): 33 s on 16 vCPUs (AMD EPYC).", "Together these used 42 vCPU-minutes."]}}